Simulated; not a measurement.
{"formula": "Ir2Zn", "space_group": "Cm", "property": "orbital make-up of the electronic states", "method": {"name": "r²SCAN, with Löwdin's projections of the states", "program": "our DFT code", "known_error": "In our tests on 61 crystals, our DFT code and VASP agreed within 0.05 eV on a centre and 1 point on a share nine times in ten, but another choice of orbitals often changes a share by 10 to 60% of itself, and typically moves a centre by 0.1 eV, or by 0.3 for an early metal's d and 0.7 for a metal's p."}, "notes": ["Our DFT code projects the states on free atoms' orbitals, made orthogonal by Löwdin's method, and our own script averages over energy, so counts and shares are approximate.", "A shell's centre is the mean energy of the middle 80% of its filled states, over all its element's atoms, and its marks are the means around their 10% and 90% points. Its count includes its share of the bonds, so a formally empty shell has one too.", "In our tests against measurement (in arXiv:1505.05245 and arXiv:2007.11150), r²SCAN put the d states of Zn and Cd 1.6 to 3.2 eV too high.", "Energies are from the Fermi level, and states are counted down to −12 eV, or −17 for Zn 3d. A shell may have gaps between its marks, so its centre is a mean and needn't be a level. Weight in a distant band can pull a mark far out, and the centre too.", "Densities of states are of both spins, and are converged to about 5%, except beside narrow peaks and in dips. Those at the Fermi level are averaged over about 0.1 eV, so beside a steep edge they take in its tail.", "The rest of the states lies in shells that aren't named, such as most elements' outer s, or in no orbital, as between the atoms. Most metals' empty p shells aren't projected on, so their neighbours' counts and shares take in part of that weight.", "These states are calculated without spin–orbit coupling, which would split Ir 5d."], "caution": "The crystal's structure or ground state is in some doubt; see the notes after the results.", "values": {"filled_shells": {"Ir 5d": {"electrons_per_atom": 8.0, "centre_eV": -3.46, "lower_mark_eV": -6.5, "upper_mark_eV": -0.8}, "Zn 3d": {"electrons_per_atom": 10.0, "centre_eV": -7.48, "lower_mark_eV": -8.0, "upper_mark_eV": -6.3}}, "states_at_the_fermi_level_per_eV_per_atom": 0.67, "mean_states_per_eV_per_atom_in_ranges_from_the_fermi_level": {"−1.5 to 0 eV": 0.81, "−0.3 to 0 eV": 0.62, "0 to 0.3 eV": 0.76, "0 to 1.5 eV": 0.62}, "shares_at_the_fermi_level_percent": {"Ir 5d": 87, "Zn 3d": 1, "the rest": 12}, "states_at_the_fermi_level_per_eV_per_atom_of_its_element": {"Ir 5d": 0.87, "Zn 3d": 0.018}}, "structure": {"cell": {"a": 9.828, "b": 2.738, "c": 6.405, "beta": 103.19}, "sites": [["Ir", "2a", 0, 0, 0], ["Ir", "2a", 0.0654, 0, 0.6182], ["Ir", "2a", 0.3406, 0, 0.6655], ["Ir", "2a", 0.6694, 0, 0.3292], ["Zn", "2a", 0.3942, 0, 0.2826], ["Zn", "2a", 0.7242, 0, 0.9434]], "relaxed_in": "r²SCAN", "starting_structure": "a calculated one from the Alexandria database"}, "ground_state": {"method": "r²SCAN", "program": "our DFT code", "energy_above_hull_meV_per_atom": 38, "magnetic_order": "none"}, "notes_on_the_results": {"notes": ["Within 1.5 eV of the Fermi level the density of states, per eV and atom and averaged over about 0.1 eV, is highest (1.08) at −0.95 eV. Within 1.5 eV of the Fermi level it is lowest (0.50) at the upper end of that range.", "The remaining notes are on the crystal's structure and ground state.", "Learned potentials relaxed some other structures of this formula and put them higher, and DFT didn't calculate them, so one may still be lower."]}, "run_times": {"this_property": ["Our DFT code, r²SCAN single point with density of states (6 atoms, 1,014 k-points, 6,875-point k-mesh for the density of states): 78 s on 16 vCPUs (AMD EPYC)."]}}